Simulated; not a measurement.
{"formula": "Li2SO4·H2O", "space_group": "P2_1", "property": "second-order optical susceptibility", "method": {"name": "r²SCAN perturbation theory to third order, for the electrons at low frequency with the ions held", "program": "The DFT code, with our own scripts for the figures over directions", "known_error": "In our tests on 17 crystals with gaps over 1.5 eV in r²SCAN, a main entry was typically 15% from the one measured with infrared light and at worst 3 times it, in NaNO₂, and small entries were far rougher."}, "notes": ["The response has local fields but no excitons, and keeps r²SCAN's own gap, which is about 6.5 eV on its k-mesh, though a mesh can miss the band edges.", "d is half of χ⁽²⁾, in Voigt's notation with x along a, y along b and z normal to both. Symmetry, and Kleinman's at low frequency, gives the entries that aren't listed, and all change sign in the inverted crystal.", "A powder's d is Kurtz and Perry's root mean square over orientations, which ignores phase matching. The largest d is a size, without its sign.", "Miller's ratio is the powder's d over the cube of the mean linear susceptibility.", "The groups that contain hydrogen are held in one orientation here. In a real crystal such groups often turn or are disordered, which can average their share of the effect away.", "The remaining notes are on the crystal's structure and ground state.", "The gap in r²SCAN is typically 20 to 30% too narrow, by our tests."], "structure": {"cell": {"a": 5.457, "b": 4.822, "c": 8.134, "beta": 107.04}, "sites": [["Li", "2a", 0.0593, 0, 0.3953], ["Li", "2a", 0.1958, 0.51, 0.0067], ["H", "2a", 0.4714, 0.8897, 0.3152], ["H", "2a", 0.4926, 0.633, 0.5489], ["S", "2a", 0.2088, 0.0125, 0.7918], ["O", "2a", 0.0649, 0.1243, 0.6209], ["O", "2a", 0.1025, 0.1336, 0.9241], ["O", "2a", 0.1759, 0.707, 0.7899], ["O", "2a", 0.4136, 0.9631, 0.4088], ["O", "2a", 0.481, 0.0868, 0.8289]], "relaxed_in": "r²SCAN", "starting_structure": "a measured one from the Crystallography Open Database"}, "values": {"powder_d_pm_per_V": 0.19, "largest_d_with_pump_and_harmonic_polarised_alike_pm_per_V": 0.26, "light_polarised_for_that_d": "along b", "d_pm_per_V": {"d22": -0.26, "d23": 0.23, "d16": 0.12, "d14": -0.04}, "refractive_indices_for_light_polarised": {"at θ = 59° from z and φ = 0° from x": 1.465, "at θ = 31° from z and φ = 180° from x": 1.482, "along b": 1.496}, "miller_ratio_pm_per_V": 0.109}, "measured": ["Measured: refractive index 1.488 (at 589 nm, greatest principal value)."], "ground_state": {"method": "r²SCAN", "program": "dft", "energy_above_hull_meV_per_atom": 0, "magnetic_order": "none"}, "run_times": {"this_property": ["r²SCAN DFPT Raman tensors and χ⁽²⁾ with their ground state (20 atoms, 24 k-points, 60-point k-mesh for the density and further k-points of its own for the field's response): 25 s on 16 vCPUs (AMD EPYC)."]}}